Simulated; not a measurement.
{"material": "amorphous HoYO₃ on 4H-SiC", "family": "amorphous insulators on GaN and silicon carbide", "design": {"channel": "4H-SiC", "host": "Ho", "guest": "Y", "share": 0.5, "nitrogen": 0}, "what": "one cell of amorphous HoYO₃", "formula": "Ho20Y20O60", "method": "Quenched from the melt with the learned potential PET-MAD, which also gave the vibrations, and relaxed with its cell in r²SCAN (our DFT code). The gap with vibrations is from one snapshot, so its difference from the gap at rest is noisy. A gap is at Γ. It passes over one filled level for every 20 anions, and up to as many empty ones that are spread over fewer than ten atoms. The optical permittivity is from r²SCAN in VASP.", "check_against_measurements": {"summary": "Barriers for holes were compared with 18 photoemission values from three groups, mostly of simple oxides on GaN. A change of insulator within one group's values was 0.63 eV off, against 1.03 eV for predicting no change, but among the metal oxides alone it was hardly better than predicting no change. Barriers for electrons failed the same check (1.6 eV off, no better than no change), and oxynitrides, the interface's own dipole and the other properties are unchecked.", "properties": {"barrier for holes": {"bar": "missed, with an error in a change of 0.63 eV, where 0.5 was allowed and predicting no change gives 1.03", "least_change_taken_as_resolved": "0.65 eV"}}, "failed": {"barrier for electrons": "an error in a change of 1.63 eV, against a bar of 0.50 and 1.60 for predicting no change"}}, "known_limit": "Against 12 measured cases on GaN and SiC, ten of this method's conduction edges were within about 0.8 eV, as often high as low. MgO's was about 3 eV too low, and that of an oxide of Al and Ti 1.5 eV too high. So a change in the barrier for electrons between insulators was no better than predicting none. Where our DFT code holds a lanthanide's 4f shell in the core, it uses pslibrary's PAW files with an added f projector. That projector was set by agreement with VASP, so a repeat in VASP isn't wholly independent.", "caveats": ["The learned potential treated Ho as Y. DFT has Ho with its 4f shell in the core, so the edges leave out any 4f levels.", "By our own rule, a cell is partly crystallised if its cations' strongest Bragg peak is over half a perfect crystal's. Glassy ones have 0.15 to 0.4 of it, and some lie between.", "The hybrid's gaps of these glasses can miss those of real films by about 2 eV either way. Silica's is 9.9 eV against a measured 8.9 (Afanas'ev and Stesmans, 2000), and MgO's barriers on GaN are 2.3 eV for holes and 0.1 for electrons, against a measured 1.2 and 2.8 (Supardan and colleagues, 2019)."], "quench_ps": 13.8, "partly_crystallised": false, "density_g_cm3": 6.7, "optical_permittivity_zz": 3.851, "gap_ev": {"r2scan": 3.967, "hse06": 4.95, "dielectric_dependent_pbe0": 5.77, "dielectric_dependent_pbe0_with_vibrations": 5.577}, "cations": {"Ho": {"anions_around": 6.3, "median_bond_angstrom": 2.264}, "Y": {"anions_around": 6.1, "median_bond_angstrom": 2.296}}, "largest_force_left_ev_angstrom": 0.032, "structure_from_learned_potential": {"lattice_angstrom": [[11.467, 0.0, 0.0], [0.0, 11.467, 0.0], [0.0, 0.0, 11.467]], "sites_fractional": [["Y", 0.8517, 0.6333, 0.6448], ["Y", 0.1576, 0.9994, 0.2544], ["O", 0.1487, 0.3808, 0.8532], ["Ho", 0.1124, 0.4973, 0.5052], ["Ho", 0.101, 0.493, 0.0116], ["O", 0.7563, 0.9717, 0.0494], ["Y", 0.2867, 0.7756, 0.5369], ["Ho", 0.8535, 0.6392, 0.0135], ["O", 0.594, 0.3151, 0.9596], ["O", 0.2531, 0.8312, 0.8935], ["Y", 0.5604, 0.5924, 0.9746], ["O", 0.2274, 0.9249, 0.4212], ["Y", 0.0787, 0.7363, 0.827], ["Ho", 0.9132, 0.0773, 0.9461], ["O", 0.433, 0.545, 0.1018], ["O", 0.3744, 0.2977, 0.143], ["O", 0.1967, 0.1173, 0.8529], ["Y", 0.5316, 0.3378, 0.7648], ["O", 0.5681, 0.4144, 0.5826], ["O", 0.0447, 0.3452, 0.351], ["Ho", 0.1751, 0.9667, 0.9922], ["Ho", 0.6846, 0.1266, 0.3799], ["Y", 0.5994, 0.8471, 0.1185], ["O", 0.873, 0.6706, 0.2088], ["O", 0.1279, 0.8351, 0.6535], ["O", 0.6311, 0.7627, 0.677], ["O", 0.1009, 0.3215, 0.1009], ["O", 0.5028, 0.0053, 0.0956], ["Ho", 0.5353, 0.0574, 0.6814], ["O", 0.7042, 0.5036, 0.0752], ["Y", 0.4213, 0.1288, 0.2146], ["O", 0.5761, 0.7035, 0.2411], ["Ho", 0.2109, 0.3463, 0.256], ["O", 0.8096, 0.2322, 0.5102], ["Ho", 0.0198, 0.8536, 0.4921], ["Ho", 0.2374, 0.2633, 0.7052], ["Y", 0.4168, 0.8285, 0.8061], ["Y", 0.7251, 0.8436, 0.8294], ["O", 0.6971, 0.6151, 0.4836], ["Ho", 0.8095, 0.1246, 0.6707], ["O", 0.9084, 0.2276, 0.8098], ["O", 0.0566, 0.584, 0.6973], ["Y", 0.5337, 0.6089, 0.61], ["Y", 0.7559, 0.414, 0.5053], ["Ho", 0.3074, 0.5146, 0.7812], ["Y", 0.5604, 0.3717, 0.1482], ["O", 0.2052, 0.8393, 0.1547], ["O", 0.2434, 0.1627, 0.337], ["O", 0.179, 0.1281, 0.5843], ["O", 0.8772, 0.7164, 0.8217], ["O", 0.7871, 0.4537, 0.7282], ["O", 0.8834, 0.1364, 0.3056], ["O", 0.9654, 0.0344, 0.5771], ["O", 0.8181, 0.219, 0.0452], ["O", 0.3605, 0.6831, 0.6919], ["O", 0.0374, 0.6863, 0.0281], ["O", 0.9204, 0.5034, 0.5232], ["Y", 0.6287, 0.112, 0.0012], ["Ho", 0.7203, 0.5828, 0.2809], ["O", 0.4163, 0.2055, 0.6326], ["O", 0.0192, 0.0285, 0.1051], ["Y", 0.3273, 0.0701, 0.4933], ["O", 0.2617, 0.0899, 0.1059], ["O", 0.6699, 0.0178, 0.5534], ["O", 0.2971, 0.4257, 0.6139], ["O", 0.8521, 0.7953, 0.5406], ["Y", 0.2941, 0.7007, 0.0507], ["Y", 0.0141, 0.201, 0.4775], ["O", 0.4641, 0.7581, 0.9841], ["O", 0.3645, 0.3256, 0.847], ["O", 0.7009, 0.9408, 0.3167], ["O", 0.9235, 0.4698, 0.9481], ["O", 0.6927, 0.7376, 0.9863], ["O", 0.5065, 0.5305, 0.8006], ["O", 0.0311, 0.9316, 0.8732], ["O", 0.6079, 0.1924, 0.1929], ["O", 0.4862, 0.1578, 0.4033], ["O", 0.0718, 0.3278, 0.6066], ["Ho", 0.7774, 0.3503, 0.913], ["Ho", 0.4292, 0.3476, 0.4757], ["O", 0.5565, 0.9612, 0.8427], ["O", 0.6498, 0.1897, 0.7659], ["O", 0.437, 0.6882, 0.4605], ["O", 0.0051, 0.8844, 0.3057], ["Ho", 0.8652, 0.9715, 0.2119], ["O", 0.2169, 0.6059, 0.9112], ["Ho", 0.2524, 0.2489, 0.986], ["Ho", 0.0998, 0.0096, 0.7145], ["Y", 0.6811, 0.8295, 0.4841], ["Ho", 0.9833, 0.4078, 0.7512], ["O", 0.2915, 0.4545, 0.3859], ["O", 0.1251, 0.6855, 0.434], ["O", 0.39, 0.9341, 0.628], ["O", 0.5316, 0.4487, 0.3283], ["Ho", 0.4122, 0.5873, 0.2957], ["O", 0.8116, 0.0014, 0.8085], ["O", 0.1947, 0.5673, 0.177], ["Y", 0.0658, 0.7077, 0.2299], ["Y", 0.9063, 0.2979, 0.2091], ["O", 0.7747, 0.3966, 0.3052]]}, "structure_after_r2scan": {"lattice_angstrom": [[11.853, 0.104, -0.388], [0.104, 11.239, 0.124], [-0.388, 0.124, 11.246]], "sites_fractional": [["Y", 0.824, 0.6283, 0.6591], ["Y", 0.1465, 0.0297, 0.2483], ["O", 0.1457, 0.3953, 0.8595], ["Ho", 0.0759, 0.5036, 0.519], ["Ho", 0.1042, 0.5092, 0.0107], ["O", 0.7614, 0.9598, 0.0494], ["Y", 0.2748, 0.7675, 0.516], ["Ho", 0.8437, 0.6235, 0.0206], ["O", 0.6087, 0.2565, 0.9196], ["O", 0.2149, 0.8725, 0.8456], ["Y", 0.547, 0.5929, 0.9898], ["O", 0.2252, 0.9274, 0.4046], ["Y", 0.0547, 0.7438, 0.8276], ["Ho", 0.8905, 0.0702, 0.9332], ["O", 0.4638, 0.596, 0.1578], ["O", 0.3748, 0.304, 0.136], ["O", 0.1834, 0.1316, 0.8446], ["Y", 0.511, 0.3293, 0.764], ["O", 0.5319, 0.4302, 0.5953], ["O", 0.074, 0.3782, 0.3636], ["Ho", 0.1576, 0.9783, 0.9837], ["Ho", 0.6682, 0.1135, 0.3896], ["Y", 0.6427, 0.8412, 0.1617], ["O", 0.8899, 0.6656, 0.2065], ["O", 0.121, 0.8261, 0.6287], ["O", 0.6499, 0.7541, 0.6799], ["O", 0.1241, 0.3338, 0.1068], ["O", 0.5119, 0.9751, 0.1215], ["Ho", 0.5431, 0.0532, 0.6649], ["O", 0.6967, 0.4764, 0.0306], ["Y", 0.42, 0.1307, 0.2099], ["O", 0.6518, 0.7031, 0.3015], ["Ho", 0.2372, 0.3818, 0.2638], ["O", 0.8097, 0.2168, 0.482], ["Ho", 0.9966, 0.8482, 0.4791], ["Ho", 0.2231, 0.2734, 0.6987], ["Y", 0.3838, 0.8481, 0.8016], ["Y", 0.7063, 0.8409, 0.8455], ["O", 0.6712, 0.5884, 0.5083], ["Ho", 0.8092, 0.1075, 0.6527], ["O", 0.887, 0.222, 0.8061], ["O", 0.0113, 0.5859, 0.711], ["Y", 0.5216, 0.6179, 0.6373], ["Y", 0.7188, 0.3872, 0.547], ["Ho", 0.2974, 0.5271, 0.7887], ["Y", 0.6577, 0.3537, 0.1828], ["O", 0.1952, 0.8473, 0.1387], ["O", 0.2695, 0.1831, 0.3294], ["O", 0.1677, 0.1331, 0.5727], ["O", 0.854, 0.7221, 0.8349], ["O", 0.7806, 0.4494, 0.7393], ["O", 0.9864, 0.1506, 0.2892], ["O", 0.9598, 0.0257, 0.5713], ["O", 0.8268, 0.2144, 0.0681], ["O", 0.353, 0.69, 0.6884], ["O", 0.019, 0.6856, 0.0159], ["O", 0.884, 0.4951, 0.5142], ["Y", 0.6127, 0.0802, 0.9994], ["Ho", 0.809, 0.5897, 0.3542], ["O", 0.4007, 0.2067, 0.6317], ["O", 0.0132, 0.0318, 0.0832], ["Y", 0.316, 0.0705, 0.4909], ["O", 0.2615, 0.0888, 0.099], ["O", 0.6744, 0.9912, 0.5517], ["O", 0.2384, 0.4569, 0.6213], ["O", 0.8437, 0.7519, 0.4979], ["Y", 0.3084, 0.703, 0.0825], ["Y", 0.0059, 0.2105, 0.4744], ["O", 0.4344, 0.7441, 0.957], ["O", 0.3511, 0.332, 0.842], ["O", 0.7285, 0.9481, 0.3132], ["O", 0.9263, 0.4479, 0.9785], ["O", 0.6792, 0.7283, 0.0054], ["O", 0.4925, 0.522, 0.8148], ["O", 0.0003, 0.947, 0.8449], ["O", 0.6186, 0.1704, 0.199], ["O", 0.4881, 0.1219, 0.4115], ["O", 0.0461, 0.3275, 0.6222], ["Ho", 0.7708, 0.3434, 0.9149], ["Ho", 0.4542, 0.3146, 0.4696], ["O", 0.5325, 0.9717, 0.8424], ["O", 0.6424, 0.2206, 0.6429], ["O", 0.4545, 0.7115, 0.4642], ["O", 0.0002, 0.8981, 0.2916], ["Ho", 0.8734, 0.0174, 0.2079], ["O", 0.2166, 0.6286, 0.9207], ["Ho", 0.2503, 0.2589, 0.9871], ["Ho", 0.1105, 0.0014, 0.7049], ["Y", 0.6653, 0.8075, 0.4746], ["Ho", 0.9758, 0.3972, 0.7719], ["O", 0.3671, 0.4566, 0.3794], ["O", 0.1056, 0.6832, 0.4235], ["O", 0.3935, 0.9367, 0.6181], ["O", 0.5999, 0.3787, 0.3671], ["Ho", 0.5099, 0.5732, 0.3472], ["O", 0.7455, 0.0243, 0.8096], ["O", 0.1938, 0.572, 0.1753], ["Y", 0.0669, 0.7241, 0.2179], ["Y", 0.9558, 0.3192, 0.1844], ["O", 0.8148, 0.4163, 0.2585]]}, "run_times": ["r²SCAN and HSE06 on the channel's crystal in our DFT code (8 atoms): 8 s on 16 vCPUs (Intel Xeon).", "melt, quench and vibrations of the glass with PET-MAD, 6 runs (100 atoms): 1,617 to 1,989 s each on 4 vCPUs (Intel Xeon).", "r²SCAN relaxation of the glass in our DFT code, 6 runs (100 atoms): 175 to 1,210 s each on 16 vCPUs (Intel Xeon).", "levels of the glass in our DFT code, once with HSE06 and twice with dielectric-dependent PBE0, 6 runs (100 atoms): 200 to 549 s each on 16 vCPUs (AMD EPYC, Intel Xeon).", "melt and quench of the insulator on the channel with PET-MAD, 10 runs (270 atoms): 1,146 to 2,612 s each on 16 vCPUs (AMD EPYC).", "r²SCAN relaxation of the stack in our DFT code, 10 runs (366 atoms): 250 to 717 s each on 16 vCPUs (Intel Xeon)."]}